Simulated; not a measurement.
{"series": "The resistivity of foreign atoms on the Ni site of NiSi", "what_changes": "the foreign element", "about": "These values are gathered from the members' own records, and the series may have further members that aren't given here. A pair of members is compared in the methods that have both. The methods disagree on it if two put it in opposite orders, each by more than any stated margin, and it's otherwise too close to tell if one is within that margin. Signs are counted likewise. A percentage is null where the mean size is within the margin. Agreement between methods doesn't show that they're right.", "quantities": [{"quantity": "the added resistivity in the dilute limit, in µΩ·cm per at.%, as a mean over directions", "methods_and_checks": ["The cold residual resistivity of a lone relaxed defect, by plane-wave PAW DFT, with no spin–orbit coupling. This method passed its lab check on elemental metals. The main method differed from the measured residual resistivities of 67 solutes and vacancies, in 12 elemental metals, by 30% on average, where our limit for passing is 35%. The 6 vacancies were off by a factor of 1.6 on average (5 too high), and the 12 solutes in cobalt by a factor of 1.6 on average (11 too low). The worst was a magnetic solute, too low by a factor of 4.9 in r²SCAN, but within a quarter in three other functionals. The main method differed from 6 less certain values, among them Ru's only two, by a factor of 2.3 on average. We found no measurement for Rh, Ir or a compound."], "members": [{"member": "H bound to a vacancy on the Ni site", "note": "Another form lies within 0.04 eV, and may be the real one.", "r²SCAN": 14.4, "PBEsol": 13.7, "RPBE": 14.0, "LAK": 14.9}, {"member": "B bound to a vacancy on the Ni site", "r²SCAN": 30.4, "PBEsol": 30.0, "RPBE": 30.6, "LAK": 30.9}, {"member": "C bound to a vacancy on the Ni site", "r²SCAN": 28.9, "PBEsol": 28.9, "RPBE": 29.7, "LAK": 29.5}, {"member": "N bound to a vacancy on the Ni site", "r²SCAN": 26.7, "PBEsol": 26.5, "RPBE": 27.1, "LAK": 27.3}, {"member": "O bound to a vacancy on the Ni site", "r²SCAN": 21.6, "PBEsol": 21.3, "RPBE": 21.8, "LAK": 22.1}, {"member": "F bound to a vacancy on the Ni site", "r²SCAN": 17.7, "PBEsol": 17.2, "RPBE": 17.6, "LAK": 18.3}, {"member": "Mg", "r²SCAN": 14.7, "PBEsol": 13.8, "RPBE": 13.7, "LAK": 15.2}, {"member": "Al", "r²SCAN": 16.9, "PBEsol": 16.2, "RPBE": 16.1, "LAK": 17.4}, {"member": "P", "note": "In r²SCAN it's only metastable, since the same atoms are 0.27 eV lower as a pair: P on one of Si's sites, near Si on the Ni site.", "r²SCAN": 31.6, "PBEsol": 30.8, "RPBE": 30.9, "LAK": 32.4}, {"member": "S", "r²SCAN": 29.2, "PBEsol": 29.0, "RPBE": 29.3, "LAK": 29.6}, {"member": "Cl bound to a vacancy on the Ni site", "note": "A host atom has moved 0.93 Å from its site, so the name says only how the defect began, and the method is less reliable for it. In r²SCAN it's only metastable, since the same atoms are 0.25 eV lower as a pair: Cl on one of Si's sites, near Si on the Ni site.", "r²SCAN": 30.2, "PBEsol": 29.9, "RPBE": 30.2, "LAK": 30.7}, {"member": "Ti", "r²SCAN": 42.6, "PBEsol": 43.1, "RPBE": 43.0, "LAK": 42.4}, {"member": "V", "r²SCAN": 29.8, "PBEsol": 29.9, "RPBE": 30.7, "LAK": 30.8}, {"member": "Cr", "note": "It has a moment only in r²SCAN and RPBE, and r²SCAN tends to overstate metals' moments.", "r²SCAN": 21.9, "PBEsol": 27.1, "RPBE": 26.1}, {"member": "Mn", "note": "The functionals differ widely here. A magnetic defect's scattering depends on how near each puts its spin-split levels to the Fermi level, so the first one's value is no surer than the others'.", "r²SCAN": 12.5, "PBEsol": 16.3, "RPBE": 13.5}, {"member": "Fe", "r²SCAN": 8.88, "PBEsol": 8.31, "RPBE": 8.7, "LAK": 9.59}, {"member": "Co", "r²SCAN": 2.24, "PBEsol": 2.06, "RPBE": 2.16, "LAK": 2.47}, {"member": "Cu", "r²SCAN": 1.91, "PBEsol": 1.76, "RPBE": 1.84, "LAK": 2.13}, {"member": "Zn", "r²SCAN": 6.15, "PBEsol": 5.73, "RPBE": 5.93, "LAK": 6.77}, {"member": "Ga", "r²SCAN": 11.3, "PBEsol": 10.7, "RPBE": 10.8, "LAK": 12.0}, {"member": "Ge", "note": "In r²SCAN it lies 0.2 eV above two separate defects, Ge on the Si site and Si on the Ni site, so it's probably only metastable against parting into those.", "r²SCAN": 19.5, "PBEsol": 19.1, "RPBE": 19.5, "LAK": 20.1}, {"member": "Zr", "r²SCAN": 45.1, "PBEsol": 44.9, "RPBE": 45.0, "LAK": 45.3}, {"member": "Nb", "r²SCAN": 33.8, "PBEsol": 33.0, "RPBE": 34.1, "LAK": 34.9}, {"member": "Mo", "r²SCAN": 23.7, "PBEsol": 24.6, "RPBE": 24.7, "LAK": 23.1}, {"member": "Ru", "r²SCAN": 9.82, "PBEsol": 9.51, "RPBE": 9.68, "LAK": 10.2}, {"member": "Rh", "r²SCAN": 3.41, "PBEsol": 3.32, "RPBE": 3.3, "LAK": 3.53}, {"member": "Pd", "r²SCAN": 1.0, "PBEsol": 0.961, "RPBE": 0.928, "LAK": 1.03}, {"member": "Ag", "r²SCAN": 1.79, "PBEsol": 1.59, "RPBE": 1.71, "LAK": 2.12}, {"member": "In", "note": "The small cell's value is 19% higher, so the large one's may not have converged.", "r²SCAN": 9.19, "PBEsol": 8.47, "RPBE": 8.75, "LAK": 10.3}, {"member": "Sn", "note": "The small cell's value is 18% higher, so the large one's may not have converged. In r²SCAN it lies 0.2 eV above two separate defects, Sn on the Si site and Si on the Ni site, so it's probably only metastable against parting into those.", "r²SCAN": 15.0, "PBEsol": 14.1, "RPBE": 14.4, "LAK": 16.2}, {"member": "Sb", "note": "In r²SCAN it lies 0.5 eV above two separate defects, Sb on the Si site and Si on the Ni site, so it's probably only metastable against parting into those.", "r²SCAN": 23.1, "PBEsol": 22.6, "RPBE": 23.2, "LAK": 23.7}, {"member": "Hf", "r²SCAN": 43.3, "PBEsol": 43.4, "RPBE": 43.1, "LAK": 42.9}, {"member": "W", "r²SCAN": 23.7, "PBEsol": 24.5, "RPBE": 24.7, "LAK": 23.5}, {"member": "Ir", "r²SCAN": 5.31, "PBEsol": 5.18, "RPBE": 5.23, "LAK": 5.59}, {"member": "Pt", "r²SCAN": 1.91, "PBEsol": 1.85, "RPBE": 1.81, "LAK": 1.98}], "agreement": {"margin": 0.1, "PBEsol against r²SCAN": {"on_each_member's_sign": {"agree": 35, "disagree": 0}, "on_each_pair's_order": {"agree": 580, "disagree": 7, "too_close_to_tell": 8}, "mean_difference": 0.00374, "mean_absolute_difference_as_percent_of_the_mean_size": 3.4, "mean_absolute_difference_in_changes_between_members_as_percent_of_their_mean_size": 6.5}, "RPBE against r²SCAN": {"on_each_member's_sign": {"agree": 35, "disagree": 0}, "on_each_pair's_order": {"agree": 583, "disagree": 6, "too_close_to_tell": 6}, "mean_difference": 0.132, "mean_absolute_difference_as_percent_of_the_mean_size": 2.5, "mean_absolute_difference_in_changes_between_members_as_percent_of_their_mean_size": 5.2}, "LAK against r²SCAN": {"on_each_member's_sign": {"agree": 33, "disagree": 0}, "on_each_pair's_order": {"agree": 518, "disagree": 3, "too_close_to_tell": 7}, "mean_difference": 0.427, "mean_absolute_difference_as_percent_of_the_mean_size": 2.7, "mean_absolute_difference_in_changes_between_members_as_percent_of_their_mean_size": 3.1}}}]}